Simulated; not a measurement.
{"formula": "Ba3S4I2", "space_group": "C2/c", "property": "infrared spectrum", "method": {"name": "r²SCAN+rVV10, from the harmonic vibrations at Γ and the Born charges, with the response to a field in r²SCAN", "program": "dft", "known_error": "In our tests of r²SCAN on 200 measured infrared and Raman lines of 41 crystals, half of the frequencies were within 1.6% and nine in ten within 7%, soft ones worst, but no intensity was compared with a measurement."}, "notes": ["By symmetry, the optical modes are 13Ag + 14Bg, seen in Raman spectra alone; and 12Au + 12Bu, seen in infrared spectra alone.", "Only a few kinds of bond are examined in naming a mode's motion, so it may also stretch others.", "The lines are at their harmonic, transverse frequencies. Stability away from Γ wasn't calculated. Intensities are areas, averaged over directions and for a mole of the formula as it's written. A relative one has the largest as 100, and is null where symmetry forbids the line. Brackets give the direction of the field that is absorbed. Only the main shares of the kinetic energy are given.", "The values leave out spin–orbit coupling.", "The remaining notes are on the crystal's structure and ground state.", "The gap in r²SCAN+rVV10 is typically 20 to 30% too narrow, by our tests."], "values": {"infrared_active_lines": 24, "strongest_line_cm-1": 172, "its_intensity_km_per_mol": 268, "total_intensity_km_per_mol": 1206, "highest_polar_longitudinal_frequency_cm-1": 215, "lines": [{"frequency_cm-1": 50, "symmetry": "Ag", "relative_intensity": null, "raman_active": true, "kinetic_energy": "I 75%, Ba 24%"}, {"frequency_cm-1": 50, "symmetry": "Au (∥ b)", "relative_intensity": 1, "raman_active": false, "kinetic_energy": "I 72%, Ba 21%"}, {"frequency_cm-1": 51, "symmetry": "Bg", "relative_intensity": null, "raman_active": true, "kinetic_energy": "Ba 54%, I 44%"}, {"frequency_cm-1": 56, "symmetry": "Bu (⊥ b)", "relative_intensity": 12, "raman_active": false, "kinetic_energy": "I 60%, Ba 35%"}, {"frequency_cm-1": 56, "symmetry": "Au (∥ b)", "relative_intensity": 0, "raman_active": false, "kinetic_energy": "I 49%, Ba 42%"}, {"frequency_cm-1": 57, "symmetry": "Bg", "relative_intensity": null, "raman_active": true, "kinetic_energy": "I 61%, Ba 39%"}, {"frequency_cm-1": 57, "symmetry": "Bu (⊥ b)", "relative_intensity": 9, "raman_active": false, "kinetic_energy": "Ba 47%, I 46%"}, {"frequency_cm-1": 61, "symmetry": "Ag", "relative_intensity": null, "raman_active": true, "kinetic_energy": "I 54%, Ba 45%"}, {"frequency_cm-1": 64, "symmetry": "Ag", "relative_intensity": null, "raman_active": true, "kinetic_energy": "I 58%, Ba 41%"}, {"frequency_cm-1": 64, "symmetry": "Bu (⊥ b)", "relative_intensity": 3, "raman_active": false, "kinetic_energy": "Ba 75%, S 17%"}, {"frequency_cm-1": 67, "symmetry": "Bg", "relative_intensity": null, "raman_active": true, "kinetic_energy": "I 59%, Ba 40%"}, {"frequency_cm-1": 70, "symmetry": "Bg", "relative_intensity": null, "raman_active": true, "kinetic_energy": "Ba 56%, I 37%"}, {"frequency_cm-1": 71, "symmetry": "Au (∥ b)", "relative_intensity": 7, "raman_active": false, "kinetic_energy": "Ba 47%, I 44%"}, {"frequency_cm-1": 72, "symmetry": "Bu (⊥ b)", "relative_intensity": 2, "raman_active": false, "kinetic_energy": "Ba 45%, I 36%, S 19%"}, {"frequency_cm-1": 76, "symmetry": "Au (∥ b)", "relative_intensity": 0, "raman_active": false, "kinetic_energy": "Ba 76%, I 18%"}, {"frequency_cm-1": 77, "symmetry": "Ag", "relative_intensity": null, "raman_active": true, "kinetic_energy": "Ba 50%, I 48%"}, {"frequency_cm-1": 78, "symmetry": "Bg", "relative_intensity": null, "raman_active": true, "kinetic_energy": "Ba 56%, I 43%"}, {"frequency_cm-1": 81, "symmetry": "Bu (⊥ b)", "relative_intensity": 8, "raman_active": false, "kinetic_energy": "I 67%, Ba 23%"}, {"frequency_cm-1": 86, "symmetry": "Bg", "relative_intensity": null, "raman_active": true, "kinetic_energy": "I 51%, Ba 45%"}, {"frequency_cm-1": 88, "symmetry": "Bu (⊥ b)", "relative_intensity": 2, "raman_active": false, "kinetic_energy": "Ba 78%"}, {"frequency_cm-1": 91, "symmetry": "Ag", "relative_intensity": null, "raman_active": true, "kinetic_energy": "Ba 80%, I 18%"}, {"frequency_cm-1": 92, "symmetry": "Au (∥ b)", "relative_intensity": 14, "raman_active": false, "kinetic_energy": "Ba 64%, I 29%"}, {"frequency_cm-1": 97, "symmetry": "Au (∥ b)", "relative_intensity": 7, "raman_active": false, "kinetic_energy": "I 50%, Ba 43%"}, {"frequency_cm-1": 99, "symmetry": "Ag", "relative_intensity": null, "raman_active": true, "kinetic_energy": "Ba 53%, I 47%"}, {"frequency_cm-1": 108, "symmetry": "Bg", "relative_intensity": null, "raman_active": true, "kinetic_energy": "Ba 88%"}, {"frequency_cm-1": 112, "symmetry": "Ag", "relative_intensity": null, "raman_active": true, "kinetic_energy": "Ba 92%"}, {"frequency_cm-1": 119, "symmetry": "Bu (⊥ b)", "relative_intensity": 18, "raman_active": false, "kinetic_energy": "S 81%, Ba 18%", "motion": "shifts S₂ groups"}, {"frequency_cm-1": 120, "symmetry": "Au (∥ b)", "relative_intensity": 12, "raman_active": false, "kinetic_energy": "S 92%", "motion": "shifts S₂ groups"}, {"frequency_cm-1": 126, "symmetry": "Bg", "relative_intensity": null, "raman_active": true, "kinetic_energy": "Ba 95%"}, {"frequency_cm-1": 126, "symmetry": "Bu (⊥ b)", "relative_intensity": 2, "raman_active": false, "kinetic_energy": "S 79%", "motion": "shifts S₂ groups"}, {"frequency_cm-1": 126, "symmetry": "Au (∥ b)", "relative_intensity": 11, "raman_active": false, "kinetic_energy": "S 91%", "motion": "shifts S₂ groups"}, {"frequency_cm-1": 153, "symmetry": "Bu (⊥ b)", "relative_intensity": 69, "raman_active": false, "kinetic_energy": "S 81%, Ba 19%", "motion": "shifts S₂ groups"}, {"frequency_cm-1": 154, "symmetry": "Au (∥ b)", "relative_intensity": 0, "raman_active": false, "kinetic_energy": "S 95%", "motion": "shifts S₂ groups"}, {"frequency_cm-1": 160, "symmetry": "Ag", "relative_intensity": null, "raman_active": true, "kinetic_energy": "S 94%", "motion": "turns S₂ groups"}, {"frequency_cm-1": 163, "symmetry": "Bu (⊥ b)", "relative_intensity": 71, "raman_active": false, "kinetic_energy": "S 81%, Ba 19%", "motion": "shifts S₂ groups"}, {"frequency_cm-1": 163, "symmetry": "Bg", "relative_intensity": null, "raman_active": true, "kinetic_energy": "S 87%", "motion": "turns S₂ groups"}, {"frequency_cm-1": 172, "symmetry": "Bu (⊥ b)", "relative_intensity": 100, "raman_active": false, "kinetic_energy": "S 78%, Ba 22%", "motion": "shifts S₂ groups"}, {"frequency_cm-1": 176, "symmetry": "Au (∥ b)", "relative_intensity": 68, "raman_active": false, "kinetic_energy": "S 83%, Ba 17%", "motion": "shifts S₂ groups"}, {"frequency_cm-1": 179, "symmetry": "Bg", "relative_intensity": null, "raman_active": true, "kinetic_energy": "S 93%", "motion": "turns S₂ groups"}, {"frequency_cm-1": 181, "symmetry": "Au (∥ b)", "relative_intensity": 6, "raman_active": false, "kinetic_energy": "S 91%", "motion": "shifts S₂ groups"}, {"frequency_cm-1": 194, "symmetry": "Au (∥ b)", "relative_intensity": 7, "raman_active": false, "kinetic_energy": "S 88%", "motion": "shifts S₂ groups"}, {"frequency_cm-1": 197, "symmetry": "Bg", "relative_intensity": null, "raman_active": true, "kinetic_energy": "S 96%", "motion": "turns S₂ groups"}, {"frequency_cm-1": 200, "symmetry": "Ag", "relative_intensity": null, "raman_active": true, "kinetic_energy": "S 98%", "motion": "turns S₂ groups"}, {"frequency_cm-1": 202, "symmetry": "Ag", "relative_intensity": null, "raman_active": true, "kinetic_energy": "S 95%", "motion": "turns S₂ groups"}, {"frequency_cm-1": 203, "symmetry": "Bu (⊥ b)", "relative_intensity": 20, "raman_active": false, "kinetic_energy": "S 95%", "motion": "shifts S₂ groups"}, {"frequency_cm-1": 222, "symmetry": "Bg", "relative_intensity": null, "raman_active": true, "kinetic_energy": "S 96%", "motion": "turns S₂ groups"}, {"frequency_cm-1": 224, "symmetry": "Ag", "relative_intensity": null, "raman_active": true, "kinetic_energy": "S 97%", "motion": "turns S₂ groups"}, {"frequency_cm-1": 465, "symmetry": "Bg", "relative_intensity": null, "raman_active": true, "kinetic_energy": "S 100%", "motion": "stretches S–S"}, {"frequency_cm-1": 466, "symmetry": "Ag", "relative_intensity": null, "raman_active": true, "kinetic_energy": "S 100%", "motion": "stretches S–S"}, {"frequency_cm-1": 491, "symmetry": "Bg", "relative_intensity": null, "raman_active": true, "kinetic_energy": "S 100%", "motion": "stretches S–S"}, {"frequency_cm-1": 491, "symmetry": "Ag", "relative_intensity": null, "raman_active": true, "kinetic_energy": "S 100%", "motion": "stretches S–S"}]}, "structure": {"cell": {"a": 14.568, "b": 10.126, "c": 8.216, "beta": 101.91}, "sites": [["Ba", "4e", 0, 0.1776, 0.25], ["Ba", "8f", 0.1725, 0.4114, 0.7408], ["S", "8f", 0.0335, 0.4078, 0.9959], ["S", "8f", 0.2014, 0.2901, 0.4001], ["I", "8f", 0.1328, 0.0983, 0.9239]], "relaxed_in": "r²SCAN+rVV10", "starting_structure": "a calculated one from the Open Quantum Materials Database"}, "ground_state": {"method": "r²SCAN+rVV10", "program": "dft", "energy_above_hull_meV_per_atom": 0, "magnetic_order": "none"}, "notes_on_the_results": {"notes": ["The Born charges, as means over directions and each element's atoms, are 2.64 for Ba, −1.31 for S and −1.34 for I. A line's dipole needn't follow from the mean Born charges, since their principal values run from −1.70 to −0.74 for S."]}, "run_times": {"this_property": ["r²SCAN+rVV10 finite-difference Γ-point phonons with their ground state (18 atoms, 30 k-points): 3.5 min on 16 vCPUs (AMD EPYC).", "r²SCAN DFPT permittivity and Born charges with their ground state (18 atoms, 30 k-points, further k-points of its own for the field's response): 23 s on 16 vCPUs (AMD EPYC).", "Together these used 61 vCPU-minutes."]}}